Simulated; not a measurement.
{"formula": "CsPd2Bi", "space_group": "Pmmn", "property": "electric field gradients and quadrupole couplings", "method": {"name": "r²SCAN+rVV10", "program": "our DFT code", "known_error": "In our tests on 74 crystals, 83 quadrupole couplings of various elements lay typically 10% from the measured ones, and within 25% four times in five, though small ones can be far off."}, "notes": ["The gradients are for atoms at rest. Vzz is the tensor's principal value of largest size. A coupling is the size of eQVzz/h, for the isotope's tabulated quadrupole moment Q (Stone, IAEA, INDC(NDS)-0833, 2021, and for Bi arXiv:2503.19488). The gradients are calculated with harder PAW data than usual, which can change the gradients at elements other than Bi by about a tenth.", "Spin–orbit coupling is left out, which can move the gradients at and beside Bi. In our tests it moved some heavy elements' by next to nothing, and Bi's in Bi₂Se₃ by over half.", "The gradient at Pd is what is left of large parts that cancel. In our repeats of gradients over 0.3 × 10²¹ V/m² that passed our other checks, our DFT code's and VASP's sizes differed by over a quarter at 3 of 36 sites of Pd and 12 of 55 of Pt."], "caution": "Some of these results are doubtful; see the notes after them.", "structure": {"origin_choice": 2, "cell": {"a": 4.736, "b": 7.347, "c": 6.895}, "sites": [["Cs", "2a", 0.25, 0.25, 0.1179], ["Pd", "4e", 0.25, 0.0616, 0.5848], ["Bi", "2b", 0.25, 0.75, 0.368]], "relaxed_in": "r²SCAN+rVV10", "starting_structure": "a calculated one from the Alexandria database"}, "values": {"sites": {"Cs": {"Vzz_1e21_V_per_m2": -11.8, "asymmetry": 0.0, "isotope": "133Cs", "quadrupole_coupling_size_MHz": 0.978, "highest_NQR_line_MHz": 0.21}, "Pd": {"Vzz_1e21_V_per_m2": 4.78, "asymmetry": 0.03, "isotope": "105Pd", "quadrupole_coupling_size_MHz": 76.3, "highest_NQR_line_MHz": 22.9}, "Bi": {"Vzz_1e21_V_per_m2": -9.26, "asymmetry": 0.83, "Vzz_axis": "along a", "isotope": "209Bi", "quadrupole_coupling_size_MHz": 94.5, "highest_NQR_line_MHz": 14.8}}}, "ground_state": {"method": "r²SCAN+rVV10", "program": "our DFT code", "energy_above_hull_meV_per_atom": 35, "magnetic_order": "none"}, "notes_on_the_results": {"notes": ["At Bi, a coarser mesh of k-points changes the gradient by 5%.", "By Löwdin's projections, Bi's p orbital along the axis of Vzz holds 1.17 electrons, and the two across it 1.13 each on average. These counts move charge from anions to cations, so they compare only between sites with like neighbours, and to about 0.03 electron. In our tests an imbalance of under 0.2 electron followed the gradient poorly.", "At Cs and Pd, a coarser mesh of k-points may change the gradient by up to a quarter, or by 0.04 × 10²¹ V/m² where it is small.", "Where the asymmetry is near 1, Vzz's sign and axis say little."]}, "run_times": {"this_property": ["Our DFT code, r²SCAN+rVV10 single point with electric field gradients, 2 runs (8 atoms, 800 eV cutoff): 29 s (840 k-points) and 57 s (1,638 k-points) on 16 vCPUs (AMD EPYC).", "Our DFT code, r²SCAN+rVV10 single point (8 atoms, 400 k-points): 8 s on 16 vCPUs (AMD EPYC).", "Together these used 25 vCPU-minutes."]}}